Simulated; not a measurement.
{"formula": "Hf2PdPt", "space_group": "Pmn2_1", "property": "optical response and colour of a metal", "method": {"name": "r²SCAN", "program": "dft", "known_error": "In our tests on 21 metals, its reflectance near 633 nm missed the measured one by 4 percentage points in the median, but by 19 to 28 in copper, TiN and AuAl₂, and in an earlier test by 38 in VN."}, "notes": ["The spectrum is that of independent particles, without local fields or spin–orbit coupling. The free electrons' damping isn't calculated, but taken as 0.1 eV. The transitions between bands are smeared by 0.1 eV, and their lifetimes, which would smooth peaks and dips, are left out.", "A reflectance is a flat surface's at normal incidence, and the colour is that of its mirror reflection in daylight. They and ε are means over polarisations. The film is free-standing and has that mean ε, and the sunlight is AM1.5G. The sphere is far smaller than the wavelength, and a value for a range is a mean over photon energy.", "The lowest plasmon is taken as the first energy at which ε₁ rises through zero with an ε₂ under 2, or under 5 if that zero is sharp. The strongest peak of energy loss can lie far higher. Over 8 eV ε₁ often grazes zero, so the plasmon can be many eV wide, and another zero could have counted. Its energy hasn't been tested against measurement."], "caution": "The crystal's structure or ground state is in some doubt; see the notes after the results.", "values": {"unscreened_plasma_energy_of_free_electrons_eV": 3.02, "polarisation_of_plasmon_and_onset": "none, as they are those of the mean ε", "lowest_plasmon_eV": 14.77, "interband_onset_eV": null, "reflectance_percent": {"450 nm": 42, "550 nm": 50, "633 nm": 51, "650 nm": 51}, "permittivity_at_633_nm": {"ε1": 2.3, "ε2": 19}, "interband_ε2": {"0.5 eV": 61, "0.75 eV": 41, "1 eV": 27, "1.25 eV": 24, "1.5 eV": 21, "2 eV": 19, "3 eV": 10, "5 eV": 12}, "colour_CIELAB": {"L*": 76, "a*": -1, "b*": 8, "C*": 8}, "sunlight_absorbed_by_an_opaque_piece_percent": 47, "daylight_through_a_10_nm_film_percent": 27, "width_of_hyperbolic_range_eV": 0.0, "absorption_of_a_small_sphere_in_water_um2_per_um3": {"400 to 700 nm": 17, "700 to 1350 nm": 5.8}, "mean_interband_ε2_from_800_to_2500_nm": 32}, "structure": {"cell": {"a": 4.392, "b": 6.251, "c": 5.405}, "sites": [["Hf", "2a", 0, 0.0706, 0], ["Hf", "2a", 0, 0.5757, 0.2085], ["Pd", "2a", 0, 0.7014, 0.6924], ["Pt", "2a", 0, 0.2077, 0.513]], "relaxed_in": "r²SCAN", "starting_structure": "a guess, made by putting other elements into another crystal's structure, and relaxing or resizing it with learned potentials"}, "ground_state": {"method": "r²SCAN", "program": "dft", "energy_above_hull_meV_per_atom": 7, "magnetic_order": "none"}, "notes_on_the_results": {"notes": ["The free electrons' plasma energy is 3.02 eV (3.1 along a, 3.0 along b and 3.0 along c). The mean ε₁ first rises through zero at 1.18 eV, but with an ε₂ of 26 that is too damped to count as a plasmon. The lowest zero that is sharp, or has little loss, is the plasmon at 14.77 eV.", "Up to 8 eV, the mean ε₂ of the transitions between bands has a local peak of 13 at 4.8 eV. It is already over 1 at 0.3 eV, the lowest energy that is looked at, so no onset is given. A clear window, in which it stays under 1 just above the plasmon, is looked for only where the plasmon lies under 5 eV.", "Between 0.5 and 5 eV, a small sphere of it in water absorbs with its most prominent peak at 3.07 eV, where its cross-section for each volume is 25 μm² per μm³ and ε is 0.36 + 9.0i for the polarisation that absorbs most. By 5 eV that cross-section has risen further, to 41. The sphere's plasmon needs ε₁ near −3.5 and a small ε₂.", "From 0.87 eV to 1.83 eV, ε₁ is negative for one polarisation and positive for another, and that is the widest of several such stretches. But to count as hyperbolic it has to be larger in size than ε₂ in both, and no such range is 0.05 eV wide. Within that stretch it comes nearest at 1.12 eV, where ε is 1.6 + 24i along a, −11 + 30i along b and 8.0 + 26i along c.", "The remaining notes are on the crystal's structure and ground state.", "Learned potentials relaxed some other structures of this formula and put them higher, and DFT didn't calculate them, so one may still be lower."]}, "run_times": {"this_property": ["r²SCAN single point with independent-particle optics (8 atoms, 420 k-points, 210-point k-mesh for the optics, 174 bands, k·p interpolation between the k-points): 3.4 min on 4 vCPUs (Intel Xeon)."]}}